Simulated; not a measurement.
{"formula": "Pd3PtZn", "space_group": "C2/c", "property": "orbital make-up of the electronic states", "method": {"name": "r²SCAN, with Löwdin's projections of the states", "program": "our DFT code", "known_error": "In our tests on 61 crystals, our DFT code and VASP agreed within 0.05 eV on a centre and 1 point on a share nine times in ten, but another choice of orbitals often changes a share by 10 to 60% of itself, and typically moves a centre by 0.1 eV, or by 0.3 for an early metal's d and 0.7 for a metal's p."}, "notes": ["Our DFT code projects the states on free atoms' orbitals, made orthogonal by Löwdin's method, and our own script averages over energy, so counts and shares are approximate.", "A shell's centre is the mean energy of the middle 80% of its filled states, over all its element's atoms, and its marks are the means around their 10% and 90% points. Its count includes its share of the bonds, so a formally empty shell has one too.", "In our tests against measurement (in arXiv:1505.05245 and arXiv:2007.11150), r²SCAN put the d states of Zn and Cd 1.6 to 3.2 eV too high.", "Energies are from the Fermi level, and states are counted down to −12 eV, or −17 for Zn 3d. A shell may have gaps between its marks, so its centre is a mean and needn't be a level. Weight in a distant band can pull a mark far out, and the centre too.", "Densities of states are of both spins, and are converged to about 5%, except beside narrow peaks and in dips. Those at the Fermi level are averaged over about 0.1 eV, so beside a steep edge they take in its tail.", "The rest of the states lies in shells that aren't named, such as most elements' outer s, or in no orbital, as between the atoms. Most metals' empty p shells aren't projected on, so their neighbours' counts and shares take in part of that weight.", "These states are calculated without spin–orbit coupling, which would split Pt 5d."], "structure": {"cell": {"a": 4.726, "b": 13.813, "c": 4.747, "beta": 108.65}, "sites": [["Pd", "4e", 0, 0.0512, 0.25], ["Pd", "4e", 0, 0.2485, 0.25], ["Pd", "4e", 0, 0.4477, 0.25], ["Pt", "4e", 0, 0.8487, 0.25], ["Zn", "4e", 0, 0.6489, 0.25]], "relaxed_in": "r²SCAN", "starting_structure": "a calculated one from the Alexandria database"}, "values": {"filled_shells": {"Pd 4d": {"electrons_per_atom": 9.4, "centre_eV": -2.65, "lower_mark_eV": -4.8, "upper_mark_eV": -0.6}, "Pt 5d": {"electrons_per_atom": 9.1, "centre_eV": -2.88, "lower_mark_eV": -5.0, "upper_mark_eV": -0.5}, "Zn 3d": {"electrons_per_atom": 10.0, "centre_eV": -6.98, "lower_mark_eV": -7.1, "upper_mark_eV": -6.2}}, "states_at_the_fermi_level_per_eV_per_atom": 1.15, "mean_states_per_eV_per_atom_in_ranges_from_the_fermi_level": {"−1.5 to 0 eV": 1.45, "−0.3 to 0 eV": 1.48, "0 to 0.3 eV": 0.56, "0 to 1.5 eV": 0.36}, "shares_at_the_fermi_level_percent": {"Pd 4d": 67, "Pt 5d": 27, "the rest": 6}, "states_at_the_fermi_level_per_eV_per_atom_of_its_element": {"Pd 4d": 1.28, "Pt 5d": 1.55, "Zn 3d": 0.01}}, "ground_state": {"method": "r²SCAN", "program": "our DFT code", "energy_above_hull_meV_per_atom": 21, "magnetic_order": "none", "kind_of_order_is_decided_in_this_method": false}, "notes_on_the_results": {"notes": ["Within 1.5 eV of the Fermi level the density of states, per eV and atom and averaged over about 0.1 eV, is highest (1.98) at −1.20 eV. Within 1.5 eV of the Fermi level it is lowest (0.25) at +1.45 eV."]}, "run_times": {"this_property": ["Our DFT code, r²SCAN single point with density of states (10 atoms, 8×8×8 k-mesh, 3,840-point k-mesh for the density of states): 69 s on 16 vCPUs (AMD EPYC)."]}}